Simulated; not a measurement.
{"formula": "Sr(NO3)2", "space_group": "Pa-3", "property": "vacancy", "of": {"defect": "N vacancy", "charge": 0}, "method": {"name": "r²SCAN supercell, relaxed in a fixed cell", "program": "dft", "known_error": "In 25 pure metals the vacancy's energy was 0.3 eV from the measured one on average and up to 1.1 eV off, and five vacancies other than O's in compounds with a gap were 0.2 to 1.1 eV too low; no alloy or metallic compound was checked, and of magnetic compounds only two oxides, whose O vacancies were 0.3 and 0.9 eV too high."}, "notes": ["It is in a supercell of 72 atoms that repeats every 11.0 Å.", "In the compound the chemical potential of N is at most its element's, and wherever it is lower, the vacancy costs less by as much.", "Only the neutral defect was calculated, though in a crystal with a gap a charged one may cost less.", "The remaining notes are on the crystal's structure and ground state.", "The gap in r²SCAN is typically 20 to 30% too narrow, by our tests."], "structure": {"cell": {"a": 7.767}, "sites": [["Sr", "4a", 0, 0, 0], ["N", "8c", 0.3412, 0.3412, 0.3412], ["O", "24d", 0.0273, 0.7296, 0.7806]], "relaxed_in": "r²SCAN", "starting_structure": "a measured one from the Crystallography Open Database"}, "values": {"formation_energy_with_its_atom_put_in_its_element_eV": 2.77, "the_same_with_no_atom_moved_eV": 7.42, "element_as": "N₂ molecules", "change_of_net_moment_muB": 1.0}, "ground_state": {"method": "r²SCAN", "program": "dft", "energy_above_hull_meV_per_atom": 0, "magnetic_order": "none"}, "notes_on_the_results": {"notes": ["Relaxing moves the nearest atoms: 3 O by between 0.95 Å inwards and 0.03 Å outwards. The distances that shorten by 0.4 Å or more, to under 3.6 Å, are 2 O–O from 2.17 to 1.34 Å, 1 O–Sr from 4.42 to 3.24 Å, 1 O–O from 3.91 to 3.20 Å and 1 O–O from 3.90 to 3.46 Å.", "The crystal's gap in r²SCAN is 4.40 eV, and the vacancy leaves 1.0 electrons in it, about 0.4 eV above the valence band, and 1.0 electrons in it, about 1.4 eV above the valence band, and 1.0 empty states in it, about 3.2 eV above the valence band.", "A learned potential (PET-OMat) gave DFT its first guess. It also pushed the atoms around this vacancy to look for other minima, and the lowest that it reached in that way led DFT to the form that counts. Such a search can miss a still lower one. Two further starting structures for DFT had a new bond between two of the vacancy's anions, or one anion moved into the empty site. Those gave no clearly lower form. Also relaxed: the same site from the undistorted crystal, 3.70 eV higher (its largest move is O's 0.38 Å, its shortest new contact is O–O at 1.61 Å and its highest filled level lies about 2.0 eV above the valence band)."]}, "run_times": {"this_property": ["The learned potential PET-OMat, relaxations of a supercell with a vacancy (71 atoms, 1 defect position): 3.3 min on 16 vCPUs (AMD EPYC).", "r²SCAN relaxation in a fixed cell, 9 runs (2×2×2 k-mesh): from 16 s (71 atoms, 9 steps) to 40 s (71 atoms, spin-polarised, 5 steps) on 16 vCPUs (AMD EPYC), summing to 4.0 min.", "r²SCAN single point, 10 runs (71 atoms, spin-polarised): from 16 s to 39 s (both of those: 2×2×2 k-mesh) on 16 vCPUs (AMD EPYC), summing to 4.3 min.", "r²SCAN single point, 2 runs (36 atoms): 11 s (16 k-points) and 12 s (32 k-points) on 4 vCPUs (AMD EPYC).", "Together these used 3.1 vCPU-hours.", "Its runs, timed or not, include those on the perfect crystal, but not any shared ones behind its element's energy."]}}